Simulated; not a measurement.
{"formula": "BiI3", "space_group": "R-3", "property": "effective masses", "method": {"name": "r²SCAN+rVV10 without spin–orbit coupling or phonons, as the bare bands' conductivity masses, averaged over each edge's carriers at 300 K", "program": "The DFT code and BoltzTraP2 26.3.1"}, "notes": ["A carrier's mass is the harmonic mean over directions.", "The distance to the next band is the least at one k-point, among the states within 0.1 eV of the edge.", "Spin–orbit coupling on its heavy atoms can change the masses markedly.", "Coordinates of k are in the reciprocal axes of the conventional cell.", "The remaining notes are on the crystal's structure and ground state.", "Without spin–orbit coupling, the gap in r²SCAN+rVV10 of a compound of Pb, Bi or Po can be far wider than the real one, as it is in PbTe and Bi₂Te₃.", "With spin–orbit coupling a gap in r²SCAN+rVV10 is usually too narrow, so it needn't be nearer the real one than the gap without."], "caution": "Some of these results are doubtful; see the notes after them.", "structure": {"cell": {"a": 7.55, "c": 20.871}, "sites": [["Bi", "6c", 0, 0, 0.1666], ["I", "18f", 0.0033, 0.3353, 0.9198]], "relaxed_in": "r²SCAN+rVV10", "starting_structure": "a measured one from the Crystallography Open Database"}, "values": {"electron_mass_mₑ": 0.83, "electron_masses_by_direction_mₑ": {"in the ab plane": 0.62, "along c": 2.6}, "electron_density_of_states_mass_mₑ": 1.7, "effective_density_of_conduction_states_at_300_K_per_cm3": 5.7e+19, "conduction_bottom_at": "near k = (0, 0, 1)", "distance_to_the_next_conduction_band_eV": 0.08, "hole_mass_mₑ": 1.9, "hole_masses_by_direction_mₑ": {"in the ab plane": 1.9, "along c": 2.1}, "hole_density_of_states_mass_mₑ": 6.4, "effective_density_of_valence_states_at_300_K_per_cm3": 4.1e+20, "valence_top_at": "near k = (0.09, 0.11, 0.76)", "distance_to_the_next_valence_band_eV": 0.0}, "ground_state": {"method": "r²SCAN+rVV10", "program": "dft", "energy_above_hull_meV_per_atom": 0, "magnetic_order": "none"}, "notes_on_the_results": {"notes": ["HSE06 puts the conduction bottom at zone-boundary point k = (0, 0, 1.5), so the electrons' masses may differ from these."], "on_the_method": {"known_error": "Spin–orbit coupling takes much of this crystal's gap, so these masses can be far off, which our tests don't cover."}}, "run_times": {"this_property": ["r²SCAN+rVV10 single point with band energies, 3 runs (8 atoms, 3×3×3 k-mesh): from 9 s (bands at 2 k-points) to 19 s (bands at 35 k-points) on 4 vCPUs (AMD EPYC), summing to 45 s.", "r²SCAN+rVV10 single point with band energies, 4 runs (8 atoms, 3×3×3 k-mesh): from 16 s (bands at 267 k-points) to 20 s (bands at 320 k-points) on 16 vCPUs (AMD EPYC), summing to 68 s.", "BoltzTraP2, band interpolation and Boltzmann transport (8 atoms, 9 bands, 569 irreducible k-points): 20 s on 4 vCPUs (AMD EPYC).", "Together these used 22 vCPU-minutes."]}}